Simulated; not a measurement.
{"formula": "Rb2Au2Sn", "space_group": "C2/c", "property": "band gap", "method": {"name": "HSE06, without phonons or spin–orbit coupling", "program": "dft", "known_error": "In our tests HSE06 closed several narrow gaps, of up to 0.3 eV, and an optical one of 0.75 eV. A zero can also be false where the real crystal has a lower symmetry."}, "caution": "The crystal's structure or ground state is in some doubt; see the notes after the results.", "values": {"band_gap_eV": 0.0, "band_gap_with_spin_orbit_eV": null}, "structure": {"cell": {"a": 11.243, "b": 7.143, "c": 8.069, "beta": 99.99}, "sites": [["Rb", "8f", 0.1442, 0.1229, 0.126], ["Au", "8f", 0.1391, 0.3514, 0.4993], ["Sn", "4e", 0, 0.5745, 0.25]], "relaxed_in": "r²SCAN", "starting_structure": "a calculated one from the Alexandria database"}, "ground_state": {"method": "r²SCAN", "program": "dft", "energy_above_hull_meV_per_atom": 76, "band_gap_eV": 0.0, "band_gap_with_spin_orbit_eV": 0.0, "magnetic_order": "none"}, "notes_on_the_results": {"notes": ["HSE06 with spin–orbit coupling wasn't run, since so plain a metal would have no gap with it either.", "The remaining notes are on the crystal's structure and ground state.", "The crystal lies 76 meV per atom above another structure of this formula, one from our own calculations in space group Cc."]}, "run_times": {"this_property": ["HSE06 single point with band energies (10 atoms, 48 k-points, bands at 9 k-points): 37 s on 16 vCPUs (Intel Xeon)."]}}